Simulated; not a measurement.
{"formula": "RbPb3Br7", "space_group": "C2/m", "property": "effective masses", "method": {"name": "r²SCAN+rVV10 without spin–orbit coupling or phonons, as the bare bands' conductivity masses, averaged over each edge's carriers at 300 K", "program": "The DFT code and BoltzTraP2 26.3.1", "known_error": "Without spin–orbit coupling, masses in compounds of Tl, Pb, Bi, Po or At can be far off, and in our tests on two lead chalcogenides were about four times the measured ones or more."}, "notes": ["A carrier's mass is the harmonic mean over directions.", "The distance to the next band is the least at one k-point, among the states within 0.1 eV of the edge.", "Spin–orbit coupling on its heavy atoms can change the masses markedly.", "Coordinates of k are in the reciprocal axes of the conventional cell.", "The remaining notes are on the crystal's structure and ground state.", "Without spin–orbit coupling, the gap in r²SCAN+rVV10 of a halide of Tl or Pb is typically about 10% too narrow.", "With spin–orbit coupling a gap in r²SCAN+rVV10 is usually too narrow, so it needn't be nearer the real one than the gap without."], "values": {"electron_mass_mₑ": 0.43, "electron_masses_by_direction_mₑ": {"at 6° from [101]": 0.26, "along b": 0.37, "at 21° from [10−1]": 2.5}, "electron_density_of_states_mass_mₑ": 0.93, "effective_density_of_conduction_states_at_300_K_per_cm3": 2.2e+19, "conduction_bottom_at": "near k = (0, 0.39, 0.5)", "distance_to_the_next_conduction_band_eV": 0.68, "hole_mass_mₑ": 1.2, "hole_masses_by_direction_mₑ": {"along b": 0.7, "at 18° from [101]": 1.7, "at 3° from [10−1]": 2.6}, "hole_density_of_states_mass_mₑ": 3.4, "effective_density_of_valence_states_at_300_K_per_cm3": 1.6e+20, "valence_top_at": "near k = (0.11, 0.78, −0.11)", "distance_to_the_next_valence_band_eV": 0.11}, "structure": {"cell": {"a": 9.478, "b": 11.106, "c": 7.329, "beta": 106.29}, "sites": [["Rb", "2a", 0, 0, 0], ["Pb", "2b", 0, 0.5, 0], ["Pb", "4h", 0, 0.2717, 0.5], ["Br", "2c", 0, 0, 0.5], ["Br", "4i", 0.3416, 0, 0.2992], ["Br", "8j", 0.1802, 0.2938, 0.2165]], "relaxed_in": "r²SCAN+rVV10", "starting_structure": "a calculated one from the Alexandria database"}, "ground_state": {"method": "r²SCAN+rVV10", "program": "dft", "energy_above_hull_meV_per_atom": 50, "magnetic_order": "none"}, "run_times": {"this_property": ["r²SCAN+rVV10 single point with band energies, 6 runs (11 atoms, 24 k-points): from 10 s (bands at 46 k-points) to 23 s (bands at 320 k-points) on 16 vCPUs (Intel Xeon), summing to 1.9 min.", "r²SCAN+rVV10 single point with band energies (11 atoms, 24 k-points, bands at 2 k-points): 13 s on 4 vCPUs (Intel Xeon).", "BoltzTraP2, band interpolation and Boltzmann transport (11 atoms, 4 bands, 790 irreducible k-points): 23 s on 4 vCPUs (Intel Xeon).", "Together these used 32 vCPU-minutes."]}}